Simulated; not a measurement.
{"series": "on hydroxylated monoclinic HfO₂(-111), with 2.3 terminal OH and 2.3 bridging OH per nm²: ZrL₄ binds at O–H and loses L as HL", "what_changes": "the ligand L", "about": "These values are gathered from the members' own records, and the series may have further members that aren't given here. A pair of members is compared in the methods that have both. The methods disagree on it if two put it in opposite orders, each by more than any stated margin, and it's otherwise too close to tell if one is within that margin. Signs are counted likewise. A percentage is null where the mean size is within the margin. Agreement between methods doesn't show that they're right.", "quantities": [{"quantity": "the largest rise on the whole way from the reactants to the products, any desorption included, in eV", "methods_and_checks": ["Plane-wave PAW DFT on slabs in the DFT code, with no zero-point terms. A learned potential proposed the structures, r²SCAN+rVV10 converged them, and any other method is a single point on those. This sort of step missed our check against measurements. Against 4 measured apparent activation energies, of silanes with silica's OH and of water with Al–CH₃, with zero-point terms added, r²SCAN+rVV10 was off by 0.27 eV on average (31% of their mean size), and too low in 2. On the same structures the error was 0.26 eV (30%) in HSE06-D3(BJ), 0.28 eV (33%) in rev-vdW-DF2, 0.48 eV (56%) in RPBE. Of 5 differences over 0.3 eV between those cases, r²SCAN+rVV10 had the right sign in 3, and was off by 0.45 eV (55%) on average. One reference was measured in supercritical CO₂, and one is our slope through two measured rates. No barrier of a metal precursor, or on a nitride, was checked. As a rough test of energies, one molecule's ligand exchanges in r²SCAN+rVV10 released this share of a whole cycle's measured heat, which includes the film's condensation: 72% for Al₂O₃. RPBE has no dispersion term, so can put a state that dispersion binds, as it does a large adsorbed molecule, far too high. The methods' agreement is therefore also counted without it."], "members": [{"member": "Cl", "note": "Its own record lists a doubt.", "r²SCAN+rVV10": 1.26, "HSE06-D3(BJ)": 1.25, "rev-vdW-DF2": 1.08}, {"member": "NMe₂", "note": "Its own record lists a doubt. DFT also found a path with no barrier, whose end or products lie higher.", "r²SCAN+rVV10": 0.04, "HSE06-D3(BJ)": 0.06, "rev-vdW-DF2": 0.03, "RPBE": 0.89, "ωB97M-V": 0.11}], "agreement": {"margin": 0.03, "all methods but RPBE": {"on_each_member's_sign": {"agree": 1, "disagree": 0, "too_close_to_tell": 1}, "on_each_pair's_order": {"agree": 1, "disagree": 0}}, "all methods": {"on_each_member's_sign": {"agree": 1, "disagree": 0, "too_close_to_tell": 1}, "on_each_pair's_order": {"agree": 1, "disagree": 0}}, "HSE06-D3(BJ) against r²SCAN+rVV10": {"on_each_member's_sign": {"agree": 2, "disagree": 0}, "on_each_pair's_order": {"agree": 1, "disagree": 0}, "mean_difference": 0.005, "mean_absolute_difference_as_percent_of_the_mean_size": 2.3, "mean_absolute_difference_in_changes_between_members_as_percent_of_their_mean_size": 2.5}, "rev-vdW-DF2 against r²SCAN+rVV10": {"on_each_member's_sign": {"agree": 1, "disagree": 0, "too_close_to_tell": 1}, "on_each_pair's_order": {"agree": 1, "disagree": 0}, "mean_difference": -0.095, "mean_absolute_difference_as_percent_of_the_mean_size": 14.6, "mean_absolute_difference_in_changes_between_members_as_percent_of_their_mean_size": 13.9}}}, {"quantity": "the adsorption energy, in eV", "methods_and_checks": ["Plane-wave PAW DFT on slabs in the DFT code, with no zero-point terms. A learned potential proposed the structures, r²SCAN+rVV10 converged them, and any other method is a single point on those. This sort of step missed our check against measurements. Against 4 measured apparent activation energies, of silanes with silica's OH and of water with Al–CH₃, with zero-point terms added, r²SCAN+rVV10 was off by 0.27 eV on average (31% of their mean size), and too low in 2. On the same structures the error was 0.26 eV (30%) in HSE06-D3(BJ), 0.28 eV (33%) in rev-vdW-DF2, 0.48 eV (56%) in RPBE. Of 5 differences over 0.3 eV between those cases, r²SCAN+rVV10 had the right sign in 3, and was off by 0.45 eV (55%) on average. One reference was measured in supercritical CO₂, and one is our slope through two measured rates. No barrier of a metal precursor, or on a nitride, was checked. As a rough test of energies, one molecule's ligand exchanges in r²SCAN+rVV10 released this share of a whole cycle's measured heat, which includes the film's condensation: 72% for Al₂O₃. RPBE has no dispersion term, so can put a state that dispersion binds, as it does a large adsorbed molecule, far too high. The methods' agreement is therefore also counted without it."], "members": [{"member": "Cl", "note": "Its own record lists a doubt. In its adsorbed state a bond of the surface's own has already changed.", "r²SCAN+rVV10": -3.03, "HSE06-D3(BJ)": -3.27, "rev-vdW-DF2": -2.49, "RPBE": -0.48, "ωB97M-V": -3.22}, {"member": "NMe₂", "note": "Its own record lists a doubt.", "r²SCAN+rVV10": -3.22, "HSE06-D3(BJ)": -3.23, "rev-vdW-DF2": -2.51, "RPBE": 0.83, "ωB97M-V": -3.41}], "agreement": {"margin": 0.03, "all methods but RPBE": {"on_each_member's_sign": {"agree": 2, "disagree": 0}, "on_each_pair's_order": {"agree": 0, "disagree": 1}}, "all methods": {"on_each_member's_sign": {"agree": 1, "disagree": 1}, "on_each_pair's_order": {"agree": 0, "disagree": 1}}, "HSE06-D3(BJ) against r²SCAN+rVV10": {"on_each_member's_sign": {"agree": 2, "disagree": 0}, "on_each_pair's_order": {"agree": 0, "disagree": 1}, "mean_difference": -0.125, "mean_absolute_difference_as_percent_of_the_mean_size": 4.0, "mean_absolute_difference_in_changes_between_members_as_percent_of_their_mean_size": 121.1}, "rev-vdW-DF2 against r²SCAN+rVV10": {"on_each_member's_sign": {"agree": 2, "disagree": 0}, "on_each_pair's_order": {"agree": 0, "disagree": 0, "too_close_to_tell": 1}, "mean_difference": 0.625, "mean_absolute_difference_as_percent_of_the_mean_size": 20.0, "mean_absolute_difference_in_changes_between_members_as_percent_of_their_mean_size": 89.5}, "ωB97M-V against r²SCAN+rVV10": {"on_each_member's_sign": {"agree": 2, "disagree": 0}, "on_each_pair's_order": {"agree": 1, "disagree": 0}, "mean_difference": -0.19, "mean_absolute_difference_as_percent_of_the_mean_size": 6.1, "mean_absolute_difference_in_changes_between_members_as_percent_of_their_mean_size": 0.0}, "RPBE against r²SCAN+rVV10": {"on_each_member's_sign": {"agree": 1, "disagree": 1}, "on_each_pair's_order": {"agree": 0, "disagree": 1}, "mean_difference": 3.3, "mean_absolute_difference_as_percent_of_the_mean_size": 105.6, "mean_absolute_difference_in_changes_between_members_as_percent_of_their_mean_size": 789.5}}}, {"quantity": "the reaction energy, in eV", "methods_and_checks": ["Plane-wave PAW DFT on slabs in the DFT code, with no zero-point terms. A learned potential proposed the structures, r²SCAN+rVV10 converged them, and any other method is a single point on those. This sort of step missed our check against measurements. Against 4 measured apparent activation energies, of silanes with silica's OH and of water with Al–CH₃, with zero-point terms added, r²SCAN+rVV10 was off by 0.27 eV on average (31% of their mean size), and too low in 2. On the same structures the error was 0.26 eV (30%) in HSE06-D3(BJ), 0.28 eV (33%) in rev-vdW-DF2, 0.48 eV (56%) in RPBE. Of 5 differences over 0.3 eV between those cases, r²SCAN+rVV10 had the right sign in 3, and was off by 0.45 eV (55%) on average. One reference was measured in supercritical CO₂, and one is our slope through two measured rates. No barrier of a metal precursor, or on a nitride, was checked. As a rough test of energies, one molecule's ligand exchanges in r²SCAN+rVV10 released this share of a whole cycle's measured heat, which includes the film's condensation: 72% for Al₂O₃. RPBE has no dispersion term, so can put a state that dispersion binds, as it does a large adsorbed molecule, far too high. The methods' agreement is therefore also counted without it."], "members": [{"member": "Cl", "note": "Its own record lists a doubt.", "r²SCAN+rVV10": -1.77, "HSE06-D3(BJ)": -2.02, "rev-vdW-DF2": -1.41, "RPBE": -0.1, "ωB97M-V": -1.97}, {"member": "NMe₂", "note": "Its own record lists a doubt.", "r²SCAN+rVV10": -3.56, "HSE06-D3(BJ)": -3.72, "rev-vdW-DF2": -3.0, "RPBE": -0.91, "ωB97M-V": -3.75}], "agreement": {"margin": 0.03, "all methods but RPBE": {"on_each_member's_sign": {"agree": 2, "disagree": 0}, "on_each_pair's_order": {"agree": 1, "disagree": 0}}, "all methods": {"on_each_member's_sign": {"agree": 2, "disagree": 0}, "on_each_pair's_order": {"agree": 1, "disagree": 0}}, "HSE06-D3(BJ) against r²SCAN+rVV10": {"on_each_member's_sign": {"agree": 2, "disagree": 0}, "on_each_pair's_order": {"agree": 1, "disagree": 0}, "mean_difference": -0.205, "mean_absolute_difference_as_percent_of_the_mean_size": 7.7, "mean_absolute_difference_in_changes_between_members_as_percent_of_their_mean_size": 5.0}, "rev-vdW-DF2 against r²SCAN+rVV10": {"on_each_member's_sign": {"agree": 2, "disagree": 0}, "on_each_pair's_order": {"agree": 1, "disagree": 0}, "mean_difference": 0.46, "mean_absolute_difference_as_percent_of_the_mean_size": 17.3, "mean_absolute_difference_in_changes_between_members_as_percent_of_their_mean_size": 11.2}, "ωB97M-V against r²SCAN+rVV10": {"on_each_member's_sign": {"agree": 2, "disagree": 0}, "on_each_pair's_order": {"agree": 1, "disagree": 0}, "mean_difference": -0.195, "mean_absolute_difference_as_percent_of_the_mean_size": 7.3, "mean_absolute_difference_in_changes_between_members_as_percent_of_their_mean_size": 0.6}, "RPBE against r²SCAN+rVV10": {"on_each_member's_sign": {"agree": 2, "disagree": 0}, "on_each_pair's_order": {"agree": 1, "disagree": 0}, "mean_difference": 2.16, "mean_absolute_difference_as_percent_of_the_mean_size": 81.1, "mean_absolute_difference_in_changes_between_members_as_percent_of_their_mean_size": 54.7}}}]}